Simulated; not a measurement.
{"formula": "SrLaCuSe3", "space_group": "P2_1/m", "property": "spin–orbit splittings at the band edges", "method": {"name": "r²SCAN with spin–orbit coupling", "program": "dft", "known_error": "In our tests on 11 semiconductors with no atom heavier than tellurium, r²SCAN's split-off energies were typically 5% under the measured ones (in Carrier and Wei, arXiv:cond-mat/0403409), while its gaps are usually too narrow, and its spin splittings have had only one test against measurement (Sakano et al., arXiv:1205.3005)."}, "notes": ["The bands, and so the gap, were made self-consistent with spin–orbit coupling, with no atom moved.", "The crystal has an inversion, which with time reversal keeps every level twofold, so no band's spins are split.", "Coordinates of k are in the reciprocal axes of the conventional cell.", "The remaining notes are on the crystal's structure and ground state.", "r²SCAN+rVV10 puts Cu's and Ag's filled d levels too high, so such a compound's gap is typically 0.6 to 1.1 eV too narrow, and can close."], "caution": "The crystal's structure or ground state is in some doubt; see the notes after the results.", "values": {"r²SCAN_gap_without_the_coupling_eV": 0.88, "r²SCAN_gap_with_the_coupling_eV": 0.87, "valence_top_at": "near k = (0.17, 0, −0.33)", "conduction_bottom_at": "Γ", "valence_spin_splitting_meV": 0, "valence_spin_splitting_coefficient_α_eV_Å": 0, "conduction_spin_splitting_meV": 0, "conduction_spin_splitting_coefficient_α_eV_Å": 0}, "structure": {"cell": {"a": 8.827, "b": 4.16, "c": 9.044, "beta": 101.01}, "sites": [["Sr", "2e", 0.1731, 0.25, 0.2295], ["La", "2e", 0.6681, 0.25, 0.1779], ["Cu", "2e", 0.0793, 0.25, 0.5815], ["Se", "2e", 0.0997, 0.25, 0.8594], ["Se", "2e", 0.5783, 0.25, 0.8336], ["Se", "2e", 0.7949, 0.25, 0.5013]], "relaxed_in": "r²SCAN+rVV10", "starting_structure": "a calculated one from the Alexandria database"}, "ground_state": {"method": "r²SCAN+rVV10", "program": "dft", "energy_above_hull_meV_per_atom": 47, "magnetic_order": "none"}, "notes_on_the_results": {"notes": ["Without the coupling, neither edge is a threefold level that lies clear of the other bands, so no split-off energy is given.", "The remaining notes are on the crystal's structure and ground state.", "The crystal lies 47 meV per atom above another structure of this formula, one built by analogy with a form of SrLaCuS₃, in space group Pnma."]}, "run_times": {"this_property": ["r²SCAN single point, 2 runs (12 atoms): 9 s (36 k-points) and 23 s (120 k-points) on 4 vCPUs (AMD EPYC).", "r²SCAN single point with band energies, 2 runs (12 atoms, 72 k-points): 13 s (bands at 38 k-points) and 19 s (bands at 136 k-points) on 16 vCPUs (Intel Xeon).", "r²SCAN+SOC single point with band energies (12 atoms, 48 k-points, with a search for the band edges over many further k-points): 36 s on 16 vCPUs (Intel Xeon).", "Together these used 20 vCPU-minutes."]}}